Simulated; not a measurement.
{"formula": "Ba2LaCu2NbO8", "space_group": "I4/mcm", "property": "band gap and magnetic moments under pressure", "method": {"name": "r²SCAN, from cells of slightly less and more volume with the shape and atoms relaxed, at 0 K", "program": "dft", "known_error": "In our tests of r²SCAN on nine mostly stiff crystals without moments, the gap's dE/d ln V was on average 1.0 eV from the measured one and its dE/dP 7 meV per GPa, though a soft crystal's error per GPa can be many times that, and those tests say nothing of a magnet's slopes."}, "notes": ["The remaining notes are on the crystal's structure and ground state.", "r²SCAN can choose the wrong magnetic order, or give one to a crystal that really has none."], "caution": "Some of these results are doubtful; see the notes after them.", "values": {"gap_slope_with_pressure_meV_per_GPa": 4.5, "gap_slope_with_log_volume_eV": -0.59, "least_direct_gap_slope_with_log_volume_eV": 0.43, "log_moment_slope_with_log_volume": 0.12, "hydrostatic_bulk_modulus_GPa": 130}, "structure": {"cell": {"a": 5.597, "c": 24.223}, "sites": [["Ba", "8g", 0, 0.5, 0.0973], ["La", "4b", 0, 0.5, 0.25], ["Cu", "8f", 0, 0, 0.1778], ["Nb", "4c", 0, 0, 0], ["O", "8f", 0, 0, 0.0808], ["O", "8h", 0.2101, 0.7101, 0], ["O", "16l", 0.2493, 0.7493, 0.315]], "relaxed_in": "r²SCAN", "starting_structure": "a calculated one from the Materials Project"}, "ground_state": {"method": "r²SCAN", "program": "dft", "energy_above_hull_meV_per_atom": 0, "band_gap_eV": 0.46, "magnetic_order": "antiferromagnetic"}, "notes_on_the_results": {"notes": ["With 2% less and more volume (steps of 0.02 in ln V), and the shape and atoms relaxed, in the same magnetic order, the pressure changes by +2.74 and −2.46 GPa, which is a bulk modulus of 130 GPa. Each 1% of volume changes a by 0.23% and c by 0.53%.", "The r²SCAN gap changes by +11 meV when squeezed and by −12 meV when stretched, so dE/d ln V is −0.59 eV and dE/dP is 4.5 meV per GPa.", "The least direct gap changes by −9 meV when squeezed and by +8 meV when stretched, so its dE/d ln V is 0.43 eV and its dE/dP is −3.3 meV per GPa.", "The integral of the spin density's size, which is 0.10 μB per atom, changes by −0.29% when squeezed and by +0.21% when stretched, so d ln m/d ln V is 0.12.", "A slope of under 1 eV in the volume is within the method's error, so even its sign is unsure.", "The remaining notes are on the crystal's structure and ground state.", "Without a U, the gap in r²SCAN of a compound with moments on an open d shell can be several times too narrow."]}, "run_times": {"this_property": ["r²SCAN relaxation in a fixed cell, 5 runs (28 atoms, 100 k-points, spin-polarised): from 21 s to 56 s (both of those: 2 steps) on 16 vCPUs, summing to 3.2 min.", "r²SCAN single point with band energies, 3 runs (28 atoms, 100 k-points, spin-polarised): from 15 s (bands at 25 k-points) to 33 s (bands at 38 k-points) on 16 vCPUs, summing to 64 s.", "Together these used 68 vCPU-minutes."]}}